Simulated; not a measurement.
{"material": "amorphous Er₀.₆Al₀.₄O₁.₅ on 4H-SiC", "family": "amorphous insulators on GaN and silicon carbide", "design": {"channel": "4H-SiC", "host": "Er", "guest": "Al", "share": 0.4, "nitrogen": 0}, "what": "one periodic stack of amorphous Er₀.₆Al₀.₄O₁.₅ and 4H-SiC(0001), with two interfaces", "formula": "Al16Er24C120H24O72Si120", "method": "Quenched from the melt with the learned potential PET-MAD, and partly relaxed in r²SCAN (our DFT code) with the channel's inner planes held. The barriers use this stack's line-up, HSE06 edges for the channel, and dielectric-dependent PBE0 edges for the vibrating glass. The channel is two mirrored halves, whose backs are capped with hydrogen and face each other across a gap.", "check_against_measurements": {"summary": "Barriers for holes were compared with 18 photoemission values from three groups, mostly of simple oxides on GaN. A change of insulator within one group's values was 0.63 eV off, against 1.03 eV for predicting no change, but among the metal oxides alone it was hardly better than predicting no change. Barriers for electrons failed the same check (1.6 eV off, no better than no change), and oxynitrides, the interface's own dipole and the other properties are unchecked.", "properties": {"barrier for holes": {"bar": "missed, with an error in a change of 0.63 eV, where 0.5 was allowed and predicting no change gives 1.03", "least_change_taken_as_resolved": "0.65 eV"}}, "failed": {"barrier for electrons": "an error in a change of 1.63 eV, against a bar of 0.50 and 1.60 for predicting no change"}}, "known_limit": "Against 12 measured cases on GaN and SiC, ten of this method's conduction edges were within about 0.8 eV, as often high as low. MgO's was about 3 eV too low, and that of an oxide of Al and Ti 1.5 eV too high. So a change in the barrier for electrons between insulators was no better than predicting none. Where our DFT code holds a lanthanide's 4f shell in the core, it uses pslibrary's PAW files with an added f projector. That projector was set by agreement with VASP, so a repeat in VASP isn't wholly independent.", "caveats": ["The learned potential treated Er as Y. DFT has Er with its 4f shell in the core, so the edges leave out any 4f levels.", "By our own rule, a cell is partly crystallised if its cations' strongest Bragg peak is over half a perfect crystal's. Glassy ones have 0.15 to 0.4 of it, and some lie between.", "The hybrid's gaps of these glasses can miss those of real films by about 2 eV either way. Silica's is 9.9 eV against a measured 8.9 (Afanas'ev and Stesmans, 2000), and MgO's barriers on GaN are 2.3 eV for holes and 0.1 for electrons, against a measured 1.2 and 2.8 (Supardan and colleagues, 2019)."], "quench_ps": 13.8, "partly_crystallised": false, "strongest_bragg_peak_of_the_cations": 0.35, "barriers_ev": {"electrons": 0.264, "holes": 2.938}, "r2scan_gap_at_one_k_point_ev": 2.668, "largest_force_left_ev_angstrom": 0.111, "structure_from_learned_potential": {"lattice_angstrom": [[9.228, 5.328, 0.0], [-9.228, 5.328, 0.0], [0.0, 0.0, 45.97]], "sites_fractional": [["Si", 0.005, 0.5026, 0.5986], ["Si", 0.1697, 0.8336, 0.5979], ["Si", 0.005, 0.0036, 0.5959], ["Si", 0.1667, 0.3343, 0.5968], ["Si", 0.3347, 0.6711, 0.5959], ["Si", 0.3338, 0.1741, 0.5962], ["Si", 0.5052, 0.5104, 0.5962], ["Si", 0.6704, 0.8402, 0.5934], ["Si", 0.5038, 0.0078, 0.5953], ["Si", 0.6643, 0.3334, 0.5963], ["Si", 0.837, 0.6693, 0.597], ["Si", 0.8348, 0.1703, 0.5966], ["C", 0.1677, 0.6681, 0.5831], ["C", 0.3348, 0.0042, 0.5835], ["C", 0.168, 0.1704, 0.5818], ["C", 0.3343, 0.5036, 0.5831], ["C", 0.5006, 0.8384, 0.5819], ["C", 0.5019, 0.3398, 0.5827], ["C", 0.6722, 0.6728, 0.5821], ["C", 0.838, 0.0051, 0.5821], ["C", 0.6685, 0.1704, 0.5821], ["C", 0.8353, 0.5006, 0.5841], ["C", 0.0036, 0.8348, 0.5832], ["C", 0.0018, 0.3368, 0.5832], ["Si", 0.1663, 0.6665, 0.5418], ["Si", 0.3332, 0.0005, 0.5418], ["Si", 0.1668, 0.1674, 0.5412], ["Si", 0.333, 0.5002, 0.5417], ["Si", 0.4995, 0.8341, 0.5409], ["Si", 0.5002, 0.3345, 0.5416], ["Si", 0.6679, 0.6674, 0.5412], ["Si", 0.8347, 0.0012, 0.5412], ["Si", 0.667, 0.1673, 0.5412], ["Si", 0.8339, 0.4999, 0.5421], ["Si", 0.0007, 0.8334, 0.5418], ["Si", 0.0004, 0.3342, 0.5419], ["C", 0.1667, 0.5, 0.5278], ["C", 0.3333, 0.8333, 0.5278], ["C", 0.1667, 1.0, 0.5278], ["C", 0.3333, 0.3333, 0.5278], ["C", 0.5, 0.6667, 0.5278], ["C", 0.5, 0.1667, 0.5278], ["C", 0.6667, 0.5, 0.5278], ["C", 0.8333, 0.8333, 0.5278], ["C", 0.6667, 1.0, 0.5278], ["C", 0.8333, 0.3333, 0.5278], ["C", 0.0, 0.6667, 0.5278], ["C", 0.0, 0.1667, 0.5278], ["Si", 0.1667, 0.5, 0.4866], ["Si", 0.3333, 0.8333, 0.4866], ["Si", 0.1667, 1.0, 0.4866], ["Si", 0.3333, 0.3333, 0.4866], ["Si", 0.5, 0.6667, 0.4866], ["Si", 0.5, 0.1667, 0.4866], ["Si", 0.6667, 0.5, 0.4866], ["Si", 0.8333, 0.8333, 0.4866], ["Si", 0.6667, 1.0, 0.4866], ["Si", 0.8333, 0.3333, 0.4866], ["Si", 0.0, 0.6667, 0.4866], ["Si", 0.0, 0.1667, 0.4866], ["C", 0.1667, 0.6667, 0.4729], ["C", 0.3333, 0.0, 0.4729], ["C", 0.1667, 0.1667, 0.4729], ["C", 0.3333, 0.5, 0.4729], ["C", 0.5, 0.8333, 0.4729], ["C", 0.5, 0.3333, 0.4729], ["C", 0.6667, 0.6667, 0.4729], ["C", 0.8333, 0.0, 0.4729], ["C", 0.6667, 0.1667, 0.4729], ["C", 0.8333, 0.5, 0.4729], ["C", 0.0, 0.8333, 0.4729], ["C", 0.0, 0.3333, 0.4729], ["Si", 0.1667, 0.6667, 0.4318], ["Si", 0.3333, 0.0, 0.4318], ["Si", 0.1667, 0.1667, 0.4318], ["Si", 0.3333, 0.5, 0.4318], ["Si", 0.5, 0.8333, 0.4318], ["Si", 0.5, 0.3333, 0.4318], ["Si", 0.6667, 0.6667, 0.4318], ["Si", 0.8333, 0.0, 0.4318], ["Si", 0.6667, 0.1667, 0.4318], ["Si", 0.8333, 0.5, 0.4318], ["Si", 0.0, 0.8333, 0.4318], ["Si", 0.0, 0.3333, 0.4318], ["C", 1.0, 0.5, 0.4182], ["C", 0.1667, 0.8333, 0.4182], ["C", 0.0, 0.0, 0.4182], ["C", 0.1667, 0.3333, 0.4182], ["C", 0.3333, 0.6667, 0.4182], ["C", 0.3333, 0.1667, 0.4182], ["C", 0.5, 0.5, 0.4182], ["C", 0.6667, 0.8333, 0.4182], ["C", 0.5, 1.0, 0.4182], ["C", 0.6667, 0.3333, 0.4182], ["C", 0.8333, 0.6667, 0.4182], ["C", 0.8333, 0.1667, 0.4182], ["Si", 1.0, 0.5, 0.377], ["Si", 0.1667, 0.8333, 0.377], ["Si", 0.0, 0.0, 0.377], ["Si", 0.1667, 0.3333, 0.377], ["Si", 0.3333, 0.6667, 0.377], ["Si", 0.3333, 0.1667, 0.377], ["Si", 0.5, 0.5, 0.377], ["Si", 0.6667, 0.8333, 0.377], ["Si", 0.5, 1.0, 0.377], ["Si", 0.6667, 0.3333, 0.377], ["Si", 0.8333, 0.6667, 0.377], ["Si", 0.8333, 0.1667, 0.377], ["C", 0.1667, 0.6667, 0.3633], ["C", 0.3333, 0.0, 0.3633], ["C", 0.1667, 0.1667, 0.3633], ["C", 0.3333, 0.5, 0.3633], ["C", 0.5, 0.8333, 0.3633], ["C", 0.5, 0.3333, 0.3633], ["C", 0.6667, 0.6667, 0.3633], ["C", 0.8333, 0.0, 0.3633], ["C", 0.6667, 0.1667, 0.3633], ["C", 0.8333, 0.5, 0.3633], ["C", 0.0, 0.8333, 0.3633], ["C", 0.0, 0.3333, 0.3633], ["H", 0.1667, 0.6667, 0.3401], ["H", 0.3333, 0.0, 0.3401], ["H", 0.1667, 0.1667, 0.3401], ["H", 0.3333, 0.5, 0.3401], ["H", 0.5, 0.8333, 0.3401], ["H", 0.5, 0.3333, 0.3401], ["H", 0.6667, 0.6667, 0.3401], ["H", 0.8333, 0.0, 0.3401], ["H", 0.6667, 0.1667, 0.3401], ["H", 0.8333, 0.5, 0.3401], ["H", 0.0, 0.8333, 0.3401], ["H", 0.0, 0.3333, 0.3401], ["Si", 0.9985, 0.502, 0.0001], ["Si", 0.1666, 0.8378, 0.999], ["Si", 0.9991, 0.0023, 0.9993], ["Si", 0.1654, 0.3372, 0.0011], ["Si", 0.3342, 0.6702, 0.9999], ["Si", 0.3312, 0.1693, 0.9994], ["Si", 0.5006, 0.5002, 0.0005], ["Si", 0.6679, 0.8356, 0.9991], ["Si", 0.5011, 0.0033, 0.9996], ["Si", 0.6656, 0.3353, 0.0001], ["Si", 0.8347, 0.6695, 0.0022], ["Si", 0.8328, 0.1689, 0.9986], ["C", 0.1673, 0.6707, 0.0129], ["C", 0.3329, 0.0025, 0.0128], ["C", 0.1655, 0.1697, 0.0132], ["C", 0.3344, 0.5035, 0.0137], ["C", 0.5002, 0.8353, 0.0131], ["C", 0.4983, 0.3334, 0.0139], ["C", 0.6664, 0.6681, 0.0138], ["C", 0.8332, 0.0022, 0.013], ["C", 0.6665, 0.1686, 0.0135], ["C", 0.833, 0.5013, 0.014], ["C", 0.0019, 0.8368, 0.0142], ["C", 0.9987, 0.3354, 0.0138], ["Si", 0.1669, 0.6677, 0.0545], ["Si", 0.3332, 0.0004, 0.0544], ["Si", 0.1663, 0.1671, 0.0546], ["Si", 0.3336, 0.5008, 0.0549], ["Si", 0.5001, 0.8337, 0.0545], ["Si", 0.4995, 0.3329, 0.0548], ["Si", 0.6665, 0.6671, 0.0549], ["Si", 0.8333, 0.0005, 0.0542], ["Si", 0.6666, 0.1669, 0.0545], ["Si", 0.8333, 0.4998, 0.055], ["Si", 0.0008, 0.8342, 0.0549], ["Si", 0.9994, 0.3333, 0.0547], ["C", 0.1667, 0.5, 0.0683], ["C", 0.3333, 0.8333, 0.0683], ["C", 0.1667, 1.0, 0.0683], ["C", 0.3333, 0.3333, 0.0683], ["C", 0.5, 0.6667, 0.0683], ["C", 0.5, 0.1667, 0.0683], ["C", 0.6667, 0.5, 0.0683], ["C", 0.8333, 0.8333, 0.0683], ["C", 0.6667, 1.0, 0.0683], ["C", 0.8333, 0.3333, 0.0683], ["C", 0.0, 0.6667, 0.0683], ["C", 0.0, 0.1667, 0.0683], ["Si", 0.1667, 0.5, 0.1095], ["Si", 0.3333, 0.8333, 0.1095], ["Si", 0.1667, 1.0, 0.1095], ["Si", 0.3333, 0.3333, 0.1095], ["Si", 0.5, 0.6667, 0.1095], ["Si", 0.5, 0.1667, 0.1095], ["Si", 0.6667, 0.5, 0.1095], ["Si", 0.8333, 0.8333, 0.1095], ["Si", 0.6667, 1.0, 0.1095], ["Si", 0.8333, 0.3333, 0.1095], ["Si", 0.0, 0.6667, 0.1095], ["Si", 0.0, 0.1667, 0.1095], ["C", 0.1667, 0.6667, 0.1233], ["C", 0.3333, 0.0, 0.1233], ["C", 0.1667, 0.1667, 0.1233], ["C", 0.3333, 0.5, 0.1233], ["C", 0.5, 0.8333, 0.1233], ["C", 0.5, 0.3333, 0.1233], ["C", 0.6667, 0.6667, 0.1233], ["C", 0.8333, 0.0, 0.1233], ["C", 0.6667, 0.1667, 0.1233], ["C", 0.8333, 0.5, 0.1233], ["C", 0.0, 0.8333, 0.1233], ["C", 0.0, 0.3333, 0.1233], ["Si", 0.1667, 0.6667, 0.1643], ["Si", 0.3333, 0.0, 0.1643], ["Si", 0.1667, 0.1667, 0.1643], ["Si", 0.3333, 0.5, 0.1643], ["Si", 0.5, 0.8333, 0.1643], ["Si", 0.5, 0.3333, 0.1643], ["Si", 0.6667, 0.6667, 0.1643], ["Si", 0.8333, 0.0, 0.1643], ["Si", 0.6667, 0.1667, 0.1643], ["Si", 0.8333, 0.5, 0.1643], ["Si", 0.0, 0.8333, 0.1643], ["Si", 0.0, 0.3333, 0.1643], ["C", 1.0, 0.5, 0.1779], ["C", 0.1667, 0.8333, 0.1779], ["C", 0.0, 0.0, 0.1779], ["C", 0.1667, 0.3333, 0.1779], ["C", 0.3333, 0.6667, 0.1779], ["C", 0.3333, 0.1667, 0.1779], ["C", 0.5, 0.5, 0.1779], ["C", 0.6667, 0.8333, 0.1779], ["C", 0.5, 1.0, 0.1779], ["C", 0.6667, 0.3333, 0.1779], ["C", 0.8333, 0.6667, 0.1779], ["C", 0.8333, 0.1667, 0.1779], ["Si", 1.0, 0.5, 0.2191], ["Si", 0.1667, 0.8333, 0.2191], ["Si", 0.0, 0.0, 0.2191], ["Si", 0.1667, 0.3333, 0.2191], ["Si", 0.3333, 0.6667, 0.2191], ["Si", 0.3333, 0.1667, 0.2191], ["Si", 0.5, 0.5, 0.2191], ["Si", 0.6667, 0.8333, 0.2191], ["Si", 0.5, 1.0, 0.2191], ["Si", 0.6667, 0.3333, 0.2191], ["Si", 0.8333, 0.6667, 0.2191], ["Si", 0.8333, 0.1667, 0.2191], ["C", 0.1667, 0.6667, 0.2328], ["C", 0.3333, 0.0, 0.2328], ["C", 0.1667, 0.1667, 0.2328], ["C", 0.3333, 0.5, 0.2328], ["C", 0.5, 0.8333, 0.2328], ["C", 0.5, 0.3333, 0.2328], ["C", 0.6667, 0.6667, 0.2328], ["C", 0.8333, 0.0, 0.2328], ["C", 0.6667, 0.1667, 0.2328], ["C", 0.8333, 0.5, 0.2328], ["C", 0.0, 0.8333, 0.2328], ["C", 0.0, 0.3333, 0.2328], ["H", 0.1667, 0.6667, 0.2561], ["H", 0.3333, 0.0, 0.2561], ["H", 0.1667, 0.1667, 0.2561], ["H", 0.3333, 0.5, 0.2561], ["H", 0.5, 0.8333, 0.2561], ["H", 0.5, 0.3333, 0.2561], ["H", 0.6667, 0.6667, 0.2561], ["H", 0.8333, 0.0, 0.2561], ["H", 0.6667, 0.1667, 0.2561], ["H", 0.8333, 0.5, 0.2561], ["H", 0.0, 0.8333, 0.2561], ["H", 0.0, 0.3333, 0.2561], ["O", 0.9524, 0.1787, 0.7081], ["Er", 0.3516, 0.0241, 0.9317], ["O", 0.3099, 0.5201, 0.7949], ["O", 0.4181, 0.8549, 0.7812], ["O", 0.3656, 0.6393, 0.8683], ["Er", 0.6656, 0.5215, 0.726], ["O", 0.1541, 0.1102, 0.7482], ["O", 0.158, 0.8483, 0.9623], ["O", 0.994, 0.6075, 0.6968], ["Er", 0.0304, 0.9128, 0.8729], ["O", 0.5333, 0.9977, 0.9095], ["O", 0.2015, 0.1874, 0.6879], ["Er", 0.9704, 0.1467, 0.6617], ["O", 0.5134, 0.5326, 0.6313], ["Al", 0.8723, 0.4409, 0.8809], ["O", 0.2584, 0.0472, 0.8878], ["O", 0.2441, 0.4661, 0.6888], ["Al", 0.9591, 0.2136, 0.8565], ["Al", 0.9895, 0.8347, 0.9486], ["O", 0.6502, 0.7421, 0.7972], ["O", 0.1, 0.7975, 0.7646], ["O", 0.4328, 0.3533, 0.7395], ["Er", 0.1672, 0.318, 0.7266], ["O", 0.7247, 0.2549, 0.6841], ["Al", 0.5086, 0.8479, 0.6457], ["O", 0.9471, 0.7931, 0.9125], ["O", 0.5163, 0.8112, 0.6816], ["Er", 0.3321, 0.3486, 0.9347], ["O", 0.4186, 0.1087, 0.6782], ["Er", 0.9229, 0.9543, 0.7261], ["O", 0.6608, 0.8296, 0.9639], ["O", 0.1857, 0.4843, 0.9132], ["Er", 0.4926, 0.8221, 0.7294], ["O", 0.5346, 0.6461, 0.7369], ["Al", 0.7388, 0.3772, 0.7861], ["O", 0.8701, 0.9143, 0.6818], ["O", 0.1726, 0.3582, 0.965], ["Er", 0.7733, 0.9868, 0.7955], ["O", 0.6293, 0.1902, 0.7967], ["O", 0.4874, 0.2622, 0.916], ["O", 0.1766, 0.83, 0.6333], ["Er", 0.3514, 0.371, 0.6607], ["O", 0.8297, 0.1674, 0.6316], ["Al", 0.3987, 0.2269, 0.8813], ["O", 0.9647, 0.9537, 0.7889], ["Er", 0.0735, 0.4131, 0.8005], ["O", 0.6461, 0.4673, 0.7999], ["Er", 0.3495, 0.1302, 0.7209], ["Er", 0.652, 0.1469, 0.845], ["Al", 0.1811, 0.5208, 0.8762], ["O", 0.5552, 0.5614, 0.8474], ["O", 0.5017, 0.4915, 0.9648], ["O", 0.1649, 0.3286, 0.6326], ["Er", 0.4819, 0.5175, 0.7752], ["O", 0.0105, 0.5063, 0.9646], ["O", 0.1794, 0.678, 0.8164], ["Al", 0.0983, 0.7488, 0.7232], ["O", 0.8458, 0.6793, 0.9663], ["O", 0.0498, 0.5763, 0.8699], ["Er", 0.1781, 0.9927, 0.6615], ["O", 0.323, 0.6612, 0.9628], ["O", 0.8299, 0.1747, 0.9636], ["O", 0.3225, 0.1701, 0.9636], ["O", 0.115, 0.3809, 0.8503], ["O", 0.6678, 0.3449, 0.9648], ["Al", 0.4808, 0.0484, 0.7778], ["Al", 0.1349, 0.991, 0.7757], ["O", 0.6004, 0.9436, 0.8302], ["Er", 0.7043, 0.7232, 0.6611], ["O", 0.301, 0.0109, 0.7906], ["O", 0.33, 0.1838, 0.6314], ["O", 0.8324, 0.6624, 0.6328], ["O", 0.9628, 0.0618, 0.8664], ["O", 0.8746, 0.1962, 0.8217], ["Al", 0.2362, 0.8085, 0.7889], ["O", 0.5083, 0.072, 0.7405], ["Al", 0.5787, 0.1687, 0.6586], ["O", 0.7345, 0.9949, 0.7485], ["Al", 0.9977, 0.6154, 0.8344], ["O", 0.0004, 0.9891, 0.9641], ["O", 0.6579, 0.8471, 0.6292], ["Er", 0.5151, 0.7997, 0.9315], ["O", 0.6518, 0.5162, 0.6812], ["Er", 0.7886, 0.2173, 0.7292], ["O", 0.4992, 0.0023, 0.9639], ["O", 0.8398, 0.727, 0.7427], ["Al", 0.1563, 0.5048, 0.9491], ["Al", 0.6235, 0.4484, 0.8391], ["O", 0.5188, 0.0107, 0.6328], ["O", 0.3413, 0.3551, 0.8852], ["Er", 0.7045, 0.2091, 0.9325], ["Er", 0.2005, 0.6263, 0.6737], ["O", 0.133, 0.9147, 0.7085], ["O", 0.8034, 0.4343, 0.9141], ["O", 0.015, 0.51, 0.6346], ["O", 0.9834, 0.7711, 0.8324], ["Er", 0.4482, 0.7181, 0.8231], ["O", 0.7958, 0.4876, 0.8519], ["O", 0.259, 0.7379, 0.7193], ["O", 0.8372, 0.2575, 0.8773], ["O", 0.5195, 0.2656, 0.852], ["Er", 0.6915, 0.5314, 0.9341], ["Er", 0.8311, 0.4812, 0.6625], ["O", 0.0113, 0.33, 0.7577], ["O", 0.0149, 0.0086, 0.6313], ["O", 0.7497, 0.3912, 0.7488], ["O", 0.9118, 0.4957, 0.8024], ["Er", 0.8483, 0.7163, 0.7906], ["Al", 0.4556, 0.5423, 0.8785], ["O", 0.539, 0.6084, 0.9122], ["O", 0.6512, 0.3149, 0.6322], ["O", 0.3492, 0.6947, 0.632]]}, "structure_after_r2scan": {"lattice_angstrom": [[9.228, 5.328, 0.0], [-9.228, 5.328, 0.0], [0.0, 0.0, 45.97]], "sites_fractional": [["Si", 0.005, 0.4989, 0.5984], ["Si", 0.1697, 0.8301, 0.5972], ["Si", 0.0034, 0.9974, 0.5961], ["Si", 0.164, 0.3283, 0.5969], ["Si", 0.3323, 0.6657, 0.5959], ["Si", 0.3323, 0.1689, 0.5956], ["Si", 0.5028, 0.5038, 0.5967], ["Si", 0.6679, 0.8358, 0.5945], ["Si", 0.5027, 0.0041, 0.5954], ["Si", 0.6645, 0.3297, 0.5963], ["Si", 0.8381, 0.6639, 0.5965], ["Si", 0.8346, 0.1661, 0.597], ["C", 0.1672, 0.6645, 0.5827], ["C", 0.3349, 0.0011, 0.5831], ["C", 0.1659, 0.1653, 0.5818], ["C", 0.3329, 0.4987, 0.5835], ["C", 0.4995, 0.8346, 0.5824], ["C", 0.5014, 0.3357, 0.5829], ["C", 0.6708, 0.6687, 0.5831], ["C", 0.836, 1.0, 0.5827], ["C", 0.6682, 0.1666, 0.5824], ["C", 0.8349, 0.4962, 0.5837], ["C", 0.0028, 0.8308, 0.5829], ["C", 0.0008, 0.3327, 0.5832], ["Si", 0.1662, 0.6657, 0.5416], ["Si", 0.3334, 0.0001, 0.5416], ["Si", 0.1661, 0.1664, 0.5413], ["Si", 0.3326, 0.4992, 0.5418], ["Si", 0.4995, 0.8337, 0.5411], ["Si", 0.5002, 0.3339, 0.5416], ["Si", 0.6676, 0.6669, 0.5416], ["Si", 0.8343, 0.0002, 0.5415], ["Si", 0.667, 0.1667, 0.5413], ["Si", 0.8338, 0.499, 0.542], ["Si", 0.0005, 0.8327, 0.5417], ["Si", 0.0001, 0.3334, 0.5419], ["C", 0.1667, 0.5, 0.5278], ["C", 0.3333, 0.8333, 0.5278], ["C", 0.1667, 1.0, 0.5278], ["C", 0.3333, 0.3333, 0.5278], ["C", 0.5, 0.6667, 0.5278], ["C", 0.5, 0.1667, 0.5278], ["C", 0.6667, 0.5, 0.5278], ["C", 0.8333, 0.8333, 0.5278], ["C", 0.6667, 1.0, 0.5278], ["C", 0.8333, 0.3333, 0.5278], ["C", 0.0, 0.6667, 0.5278], ["C", 0.0, 0.1667, 0.5278], ["Si", 0.1667, 0.5, 0.4866], ["Si", 0.3333, 0.8333, 0.4866], ["Si", 0.1667, 1.0, 0.4866], ["Si", 0.3333, 0.3333, 0.4866], ["Si", 0.5, 0.6667, 0.4866], ["Si", 0.5, 0.1667, 0.4866], ["Si", 0.6667, 0.5, 0.4866], ["Si", 0.8333, 0.8333, 0.4866], ["Si", 0.6667, 1.0, 0.4866], ["Si", 0.8333, 0.3333, 0.4866], ["Si", 0.0, 0.6667, 0.4866], ["Si", 0.0, 0.1667, 0.4866], ["C", 0.1667, 0.6667, 0.4729], ["C", 0.3333, 0.0, 0.4729], ["C", 0.1667, 0.1667, 0.4729], ["C", 0.3333, 0.5, 0.4729], ["C", 0.5, 0.8333, 0.4729], ["C", 0.5, 0.3333, 0.4729], ["C", 0.6667, 0.6667, 0.4729], ["C", 0.8333, 0.0, 0.4729], ["C", 0.6667, 0.1667, 0.4729], ["C", 0.8333, 0.5, 0.4729], ["C", 0.0, 0.8333, 0.4729], ["C", 0.0, 0.3333, 0.4729], ["Si", 0.1667, 0.6667, 0.4318], ["Si", 0.3333, 0.0, 0.4318], ["Si", 0.1667, 0.1667, 0.4318], ["Si", 0.3333, 0.5, 0.4318], ["Si", 0.5, 0.8333, 0.4318], ["Si", 0.5, 0.3333, 0.4318], ["Si", 0.6667, 0.6667, 0.4318], ["Si", 0.8333, 0.0, 0.4318], ["Si", 0.6667, 0.1667, 0.4318], ["Si", 0.8333, 0.5, 0.4318], ["Si", 0.0, 0.8333, 0.4318], ["Si", 0.0, 0.3333, 0.4318], ["C", 1.0, 0.5, 0.4182], ["C", 0.1667, 0.8333, 0.4182], ["C", 0.0, 0.0, 0.4182], ["C", 0.1667, 0.3333, 0.4182], ["C", 0.3333, 0.6667, 0.4182], ["C", 0.3333, 0.1667, 0.4182], ["C", 0.5, 0.5, 0.4182], ["C", 0.6667, 0.8333, 0.4182], ["C", 0.5, 1.0, 0.4182], ["C", 0.6667, 0.3333, 0.4182], ["C", 0.8333, 0.6667, 0.4182], ["C", 0.8333, 0.1667, 0.4182], ["Si", 1.0, 0.5, 0.377], ["Si", 0.1667, 0.8333, 0.377], ["Si", 0.0, 0.0, 0.377], ["Si", 0.1667, 0.3333, 0.377], ["Si", 0.3333, 0.6667, 0.377], ["Si", 0.3333, 0.1667, 0.377], ["Si", 0.5, 0.5, 0.377], ["Si", 0.6667, 0.8333, 0.377], ["Si", 0.5, 1.0, 0.377], ["Si", 0.6667, 0.3333, 0.377], ["Si", 0.8333, 0.6667, 0.377], ["Si", 0.8333, 0.1667, 0.377], ["C", 0.1667, 0.6667, 0.3633], ["C", 0.3333, 0.0, 0.3633], ["C", 0.1667, 0.1667, 0.3633], ["C", 0.3333, 0.5, 0.3633], ["C", 0.5, 0.8333, 0.3633], ["C", 0.5, 0.3333, 0.3633], ["C", 0.6667, 0.6667, 0.3633], ["C", 0.8333, 0.0, 0.3633], ["C", 0.6667, 0.1667, 0.3633], ["C", 0.8333, 0.5, 0.3633], ["C", 0.0, 0.8333, 0.3633], ["C", 0.0, 0.3333, 0.3633], ["H", 0.1667, 0.6667, 0.3401], ["H", 0.3333, 0.0, 0.3401], ["H", 0.1667, 0.1667, 0.3401], ["H", 0.3333, 0.5, 0.3401], ["H", 0.5, 0.8333, 0.3401], ["H", 0.5, 0.3333, 0.3401], ["H", 0.6667, 0.6667, 0.3401], ["H", 0.8333, 0.0, 0.3401], ["H", 0.6667, 0.1667, 0.3401], ["H", 0.8333, 0.5, 0.3401], ["H", 0.0, 0.8333, 0.3401], ["H", 0.0, 0.3333, 0.3401], ["Si", 0.9988, 0.4996, 0.9996], ["Si", 0.1639, 0.8344, 0.9993], ["Si", 0.9967, 0.9995, 0.999], ["Si", 0.1655, 0.3342, 0.0004], ["Si", 0.3328, 0.668, 0.9995], ["Si", 0.3292, 0.1649, 0.9995], ["Si", 0.5005, 0.498, 0.9999], ["Si", 0.6656, 0.8337, 0.9986], ["Si", 0.4999, 0.0053, 0.0002], ["Si", 0.6653, 0.3345, 0.9999], ["Si", 0.8329, 0.6669, 0.0023], ["Si", 0.8311, 0.1674, 0.9983], ["C", 0.1663, 0.6685, 0.0127], ["C", 0.3301, 0.9994, 0.0133], ["C", 0.164, 0.1669, 0.0129], ["C", 0.3342, 0.5018, 0.0131], ["C", 0.4988, 0.835, 0.0125], ["C", 0.4971, 0.3311, 0.0136], ["C", 0.6651, 0.6666, 0.0135], ["C", 0.8315, 0.0005, 0.0125], ["C", 0.6667, 0.169, 0.0137], ["C", 0.8332, 0.4998, 0.0138], ["C", 0.9997, 0.8346, 0.0141], ["C", 0.9989, 0.3332, 0.0133], ["Si", 0.1668, 0.6673, 0.0544], ["Si", 0.3325, 0.9997, 0.0545], ["Si", 0.1658, 0.1665, 0.0544], ["Si", 0.3337, 0.5004, 0.0546], ["Si", 0.4997, 0.8335, 0.0542], ["Si", 0.4993, 0.3325, 0.0546], ["Si", 0.6661, 0.6666, 0.0547], ["Si", 0.8329, 0.0001, 0.054], ["Si", 0.6668, 0.1672, 0.0545], ["Si", 0.8334, 0.4994, 0.0548], ["Si", 0.0003, 0.8338, 0.0549], ["Si", 0.9994, 0.3328, 0.0544], ["C", 0.1667, 0.5, 0.0683], ["C", 0.3333, 0.8333, 0.0683], ["C", 0.1667, 1.0, 0.0683], ["C", 0.3333, 0.3333, 0.0683], ["C", 0.5, 0.6667, 0.0683], ["C", 0.5, 0.1667, 0.0683], ["C", 0.6667, 0.5, 0.0683], ["C", 0.8333, 0.8333, 0.0683], ["C", 0.6667, 1.0, 0.0683], ["C", 0.8333, 0.3333, 0.0683], ["C", 0.0, 0.6667, 0.0683], ["C", 0.0, 0.1667, 0.0683], ["Si", 0.1667, 0.5, 0.1095], ["Si", 0.3333, 0.8333, 0.1095], ["Si", 0.1667, 1.0, 0.1095], ["Si", 0.3333, 0.3333, 0.1095], ["Si", 0.5, 0.6667, 0.1095], ["Si", 0.5, 0.1667, 0.1095], ["Si", 0.6667, 0.5, 0.1095], ["Si", 0.8333, 0.8333, 0.1095], ["Si", 0.6667, 1.0, 0.1095], ["Si", 0.8333, 0.3333, 0.1095], ["Si", 0.0, 0.6667, 0.1095], ["Si", 0.0, 0.1667, 0.1095], ["C", 0.1667, 0.6667, 0.1233], ["C", 0.3333, 0.0, 0.1233], ["C", 0.1667, 0.1667, 0.1233], ["C", 0.3333, 0.5, 0.1233], ["C", 0.5, 0.8333, 0.1233], ["C", 0.5, 0.3333, 0.1233], ["C", 0.6667, 0.6667, 0.1233], ["C", 0.8333, 0.0, 0.1233], ["C", 0.6667, 0.1667, 0.1233], ["C", 0.8333, 0.5, 0.1233], ["C", 0.0, 0.8333, 0.1233], ["C", 0.0, 0.3333, 0.1233], ["Si", 0.1667, 0.6667, 0.1643], ["Si", 0.3333, 0.0, 0.1643], ["Si", 0.1667, 0.1667, 0.1643], ["Si", 0.3333, 0.5, 0.1643], ["Si", 0.5, 0.8333, 0.1643], ["Si", 0.5, 0.3333, 0.1643], ["Si", 0.6667, 0.6667, 0.1643], ["Si", 0.8333, 0.0, 0.1643], ["Si", 0.6667, 0.1667, 0.1643], ["Si", 0.8333, 0.5, 0.1643], ["Si", 0.0, 0.8333, 0.1643], ["Si", 0.0, 0.3333, 0.1643], ["C", 1.0, 0.5, 0.1779], ["C", 0.1667, 0.8333, 0.1779], ["C", 0.0, 0.0, 0.1779], ["C", 0.1667, 0.3333, 0.1779], ["C", 0.3333, 0.6667, 0.1779], ["C", 0.3333, 0.1667, 0.1779], ["C", 0.5, 0.5, 0.1779], ["C", 0.6667, 0.8333, 0.1779], ["C", 0.5, 1.0, 0.1779], ["C", 0.6667, 0.3333, 0.1779], ["C", 0.8333, 0.6667, 0.1779], ["C", 0.8333, 0.1667, 0.1779], ["Si", 1.0, 0.5, 0.2191], ["Si", 0.1667, 0.8333, 0.2191], ["Si", 0.0, 0.0, 0.2191], ["Si", 0.1667, 0.3333, 0.2191], ["Si", 0.3333, 0.6667, 0.2191], ["Si", 0.3333, 0.1667, 0.2191], ["Si", 0.5, 0.5, 0.2191], ["Si", 0.6667, 0.8333, 0.2191], ["Si", 0.5, 1.0, 0.2191], ["Si", 0.6667, 0.3333, 0.2191], ["Si", 0.8333, 0.6667, 0.2191], ["Si", 0.8333, 0.1667, 0.2191], ["C", 0.1667, 0.6667, 0.2328], ["C", 0.3333, 0.0, 0.2328], ["C", 0.1667, 0.1667, 0.2328], ["C", 0.3333, 0.5, 0.2328], ["C", 0.5, 0.8333, 0.2328], ["C", 0.5, 0.3333, 0.2328], ["C", 0.6667, 0.6667, 0.2328], ["C", 0.8333, 0.0, 0.2328], ["C", 0.6667, 0.1667, 0.2328], ["C", 0.8333, 0.5, 0.2328], ["C", 0.0, 0.8333, 0.2328], ["C", 0.0, 0.3333, 0.2328], ["H", 0.1667, 0.6667, 0.2561], ["H", 0.3333, 0.0, 0.2561], ["H", 0.1667, 0.1667, 0.2561], ["H", 0.3333, 0.5, 0.2561], ["H", 0.5, 0.8333, 0.2561], ["H", 0.5, 0.3333, 0.2561], ["H", 0.6667, 0.6667, 0.2561], ["H", 0.8333, 0.0, 0.2561], ["H", 0.6667, 0.1667, 0.2561], ["H", 0.8333, 0.5, 0.2561], ["H", 0.0, 0.8333, 0.2561], ["H", 0.0, 0.3333, 0.2561], ["O", 0.9385, 0.1571, 0.7075], ["Er", 0.3399, 0.998, 0.9322], ["O", 0.2977, 0.5, 0.7942], ["O", 0.4057, 0.8342, 0.7805], ["O", 0.3554, 0.6096, 0.8653], ["Er", 0.6474, 0.5042, 0.7258], ["O", 0.1284, 0.0748, 0.7448], ["O", 0.1521, 0.8412, 0.9623], ["O", 0.0019, 0.5928, 0.6954], ["Er", 0.0158, 0.8833, 0.8725], ["O", 0.5103, 0.959, 0.9123], ["O", 0.1855, 0.1677, 0.6866], ["Er", 0.9616, 0.124, 0.6616], ["O", 0.5087, 0.5184, 0.6324], ["Al", 0.8569, 0.4088, 0.8794], ["O", 0.2391, 0.0157, 0.8876], ["O", 0.2389, 0.4469, 0.6888], ["Al", 0.9482, 0.1853, 0.8547], ["Al", 0.9832, 0.8277, 0.9486], ["O", 0.6319, 0.7201, 0.7968], ["O", 0.0845, 0.7738, 0.7621], ["O", 0.4098, 0.3327, 0.7389], ["Er", 0.1544, 0.2913, 0.7248], ["O", 0.726, 0.2444, 0.6838], ["Al", 0.5002, 0.8398, 0.646], ["O", 0.9311, 0.7743, 0.9128], ["O", 0.4728, 0.8008, 0.6825], ["Er", 0.338, 0.3316, 0.9359], ["O", 0.4231, 0.1249, 0.6781], ["Er", 0.8894, 0.9328, 0.7269], ["O", 0.6544, 0.8235, 0.9633], ["O", 0.1818, 0.4797, 0.9119], ["Er", 0.478, 0.803, 0.73], ["O", 0.5207, 0.6281, 0.7367], ["Al", 0.7268, 0.3573, 0.7837], ["O", 0.8453, 0.8923, 0.6828], ["O", 0.1773, 0.352, 0.9639], ["Er", 0.7593, 0.9647, 0.7951], ["O", 0.6171, 0.1702, 0.7948], ["O", 0.4724, 0.2239, 0.9158], ["O", 0.1797, 0.8282, 0.6323], ["Er", 0.3379, 0.3517, 0.6597], ["O", 0.8312, 0.1601, 0.6321], ["Al", 0.3836, 0.1949, 0.8814], ["O", 0.9465, 0.9284, 0.7878], ["Er", 0.0622, 0.3909, 0.7991], ["O", 0.6325, 0.4449, 0.798], ["Er", 0.339, 0.1117, 0.7202], ["Er", 0.6486, 0.1328, 0.842], ["Al", 0.1704, 0.4968, 0.8744], ["O", 0.5466, 0.5306, 0.8465], ["O", 0.5038, 0.4877, 0.9639], ["O", 0.1588, 0.3148, 0.6326], ["Er", 0.4675, 0.4986, 0.7743], ["O", 0.013, 0.5021, 0.9641], ["O", 0.1641, 0.6541, 0.8144], ["Al", 0.101, 0.7305, 0.722], ["O", 0.8423, 0.6731, 0.9663], ["O", 0.0336, 0.546, 0.8676], ["Er", 0.186, 0.9872, 0.6602], ["O", 0.3216, 0.6557, 0.9621], ["O", 0.8232, 0.1721, 0.9633], ["O", 0.3185, 0.1591, 0.9637], ["O", 0.1035, 0.3537, 0.8488], ["O", 0.6683, 0.3453, 0.9644], ["Al", 0.4651, 0.027, 0.7766], ["Al", 0.1135, 0.9606, 0.7731], ["O", 0.5888, 0.9248, 0.8286], ["Er", 0.707, 0.7031, 0.6582], ["O", 0.2821, 0.9856, 0.7882], ["O", 0.3264, 0.1751, 0.6309], ["O", 0.8378, 0.6523, 0.6324], ["O", 0.9513, 0.0308, 0.8629], ["O", 0.8643, 0.1724, 0.8196], ["Al", 0.2207, 0.783, 0.7865], ["O", 0.4925, 0.0495, 0.7394], ["Al", 0.5796, 0.1673, 0.6583], ["O", 0.7216, 0.9768, 0.7482], ["Al", 0.9798, 0.5854, 0.8324], ["O", 0.9952, 0.9827, 0.9637], ["O", 0.6514, 0.8372, 0.6308], ["Er", 0.5078, 0.7684, 0.9307], ["O", 0.6676, 0.5143, 0.6819], ["Er", 0.7812, 0.2015, 0.7282], ["O", 0.4987, 0.0196, 0.9648], ["O", 0.8136, 0.706, 0.744], ["Al", 0.1554, 0.4952, 0.9482], ["Al", 0.6067, 0.4135, 0.8375], ["O", 0.5151, 0.006, 0.6332], ["O", 0.3352, 0.3306, 0.8864], ["Er", 0.6807, 0.1885, 0.9344], ["Er", 0.2114, 0.6176, 0.6749], ["O", 0.156, 0.8969, 0.705], ["O", 0.7805, 0.4073, 0.9116], ["O", 0.0153, 0.5037, 0.6343], ["O", 0.9589, 0.7381, 0.8323], ["Er", 0.4343, 0.6996, 0.8216], ["O", 0.7785, 0.443, 0.8486], ["O", 0.2493, 0.7016, 0.7233], ["O", 0.8253, 0.2276, 0.8751], ["O", 0.5003, 0.2311, 0.8508], ["Er", 0.6989, 0.527, 0.9341], ["Er", 0.8378, 0.4709, 0.6626], ["O", 0.0006, 0.3052, 0.7568], ["O", 0.0113, 0.9939, 0.6319], ["O", 0.7324, 0.37, 0.7463], ["O", 0.9012, 0.4695, 0.7997], ["Er", 0.8245, 0.6941, 0.791], ["Al", 0.4477, 0.5162, 0.8773], ["O", 0.5388, 0.5885, 0.9104], ["O", 0.6548, 0.3129, 0.6323], ["O", 0.345, 0.6846, 0.632]]}, "definitions": "The barrier for holes is the channel's valence edge less the insulator's, and that for electrons is the insulator's conduction edge less the channel's. By our own rule, the glass's valence edge passes over one filled level for every 20 anions, which in oxides usually puts it 0.2 to 0.7 eV under the highest, and with nitrogen can put it further. Its conduction edge passes over up to as many empty levels that are spread over fewer than ten atoms.", "run_times": ["r²SCAN and HSE06 on the channel's crystal in our DFT code (8 atoms): 8 s on 16 vCPUs (Intel Xeon).", "melt, quench and vibrations of the glass with PET-MAD, 6 runs (105 atoms): 2,084 to 3,190 s each on 4 vCPUs (AMD EPYC).", "r²SCAN relaxation of the glass in our DFT code, 6 runs (105 atoms): 154 to 418 s each on 16 vCPUs (Intel Xeon).", "levels of the glass in our DFT code, once with HSE06 and twice with dielectric-dependent PBE0, 6 runs (105 atoms): 184 to 761 s each on 16 vCPUs (AMD EPYC, Intel Xeon).", "melt and quench of the insulator on the channel with PET-MAD, 10 runs (280 atoms): 566 to 3,637 s each on 16 vCPUs (AMD EPYC, Intel Xeon).", "r²SCAN relaxation of the stack in our DFT code, 10 runs (376 atoms): 188 to 374 s each on 16 vCPUs (AMD EPYC, Intel Xeon)."]}